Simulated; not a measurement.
{"series": "Ions by the loss of NCMe from MoClₙ(NCMe), in the gas", "what_changes": "the number of Cl ligands, n", "about": "These values are gathered from the members' own records, and the series may have further members that aren't given here. A pair of members is compared in the methods that have both. The methods disagree on it if two put it in opposite orders, each by more than any stated margin, and it's otherwise too close to tell if one is within that margin. Signs are counted likewise. A percentage is null where the mean size is within the margin. Agreement between methods doesn't show that they're right.", "quantities": [{"quantity": "the threshold at 0 K of dissociative ionisation, in eV", "methods_and_checks": ["A threshold is the least energy that an electron has to bring for the parts at rest, with no barrier or resonance calculated, and a negative one means that the step gives out energy. Single points in PySCF, in a triple-zeta basis with diffuse functions (quadruple zeta for CCSD(T)), on ωB97X-D3(BJ) structures, with a shared spin–orbit shift and, unless the value is vertical, zero-point energy. A member may never have been made. Each ion has the lowest form that any start reached. Other isomers weren't searched for, and may lie lower. The check that follows covers only the members that are marked as within it. On 16 measured thresholds of dissociative ionisation (of halomethanes, three hydrides and three carbonyls), ωB97M-V is off by a mean of 0.25 eV (2.1%), which passes the limit of 3% that was set beforehand, as do its trends."], "members": [{"member": "e⁻ + Mo(NCMe) → Mo⁺ + MeCN + 2 e⁻", "note": "Mo(NCMe) has 1 further Mo–C contact at a bonding distance (2.03 Å).", "ωB97M-V": 7.49, "PBE0-D3(BJ)": 7.92, "r²SCAN-D4": 8.26, "B2GP-PLYP-D3(BJ)": 7.7, "CCSD(T)": 7.69}, {"member": "e⁻ + MoCl(NCMe) → MoCl⁺ + MeCN + 2 e⁻", "note": "The quartet of MoCl(NCMe) lies too close to its sextet to be sure of its spin.", "ωB97M-V": 9.31, "PBE0-D3(BJ)": 9.62, "r²SCAN-D4": 9.84, "B2GP-PLYP-D3(BJ)": 9.49, "CCSD(T)": 9.56}, {"member": "e⁻ + MoCl2(NCMe) → MoCl2⁺ + MeCN + 2 e⁻", "note": "MoCl2(NCMe) has 1 further Mo–C contact at a bonding distance (1.98 Å).", "ωB97M-V": 10.27, "PBE0-D3(BJ)": 10.43, "r²SCAN-D4": 10.44, "B2GP-PLYP-D3(BJ)": 10.42, "CCSD(T)": 10.34}, {"member": "e⁻ + MoCl3(NCMe) → MoCl3⁺ + MeCN + 2 e⁻", "note": "MoCl3(NCMe) has 1 further Mo–C contact at a bonding distance (1.99 Å). The methods disagree on the spin of MoCl3(NCMe): the quartet is lower in ωB97M-V, by up to 0.03 eV. The relaxed MoCl3(NCMe) is taken as the doublet in every method.", "ωB97M-V": 9.83, "PBE0-D3(BJ)": 9.97, "r²SCAN-D4": 9.95, "B2GP-PLYP-D3(BJ)": 9.95, "CCSD(T)": 9.89}, {"member": "e⁻ + MoCl4(NCMe) → MoCl4⁺ + MeCN + 2 e⁻", "ωB97M-V": 9.79, "PBE0-D3(BJ)": 9.63, "r²SCAN-D4": 9.41, "B2GP-PLYP-D3(BJ)": 9.48}], "agreement": {"margin": 0.05, "all methods": {"on_each_member's_sign": {"agree": 5, "disagree": 0}, "on_each_pair's_order": {"agree": 8, "disagree": 1, "too_close_to_tell": 1}}, "PBE0-D3(BJ) against ωB97M-V": {"on_each_member's_sign": {"agree": 5, "disagree": 0}, "on_each_pair's_order": {"agree": 8, "disagree": 0, "too_close_to_tell": 2}, "mean_difference": 0.176, "mean_absolute_difference_as_percent_of_the_mean_size": 2.6, "mean_absolute_difference_in_changes_between_members_as_percent_of_their_mean_size": 22.2}, "r²SCAN-D4 against ωB97M-V": {"on_each_member's_sign": {"agree": 5, "disagree": 0}, "on_each_pair's_order": {"agree": 8, "disagree": 1, "too_close_to_tell": 1}, "mean_difference": 0.242, "mean_absolute_difference_as_percent_of_the_mean_size": 4.2, "mean_absolute_difference_in_changes_between_members_as_percent_of_their_mean_size": 44.6}, "B2GP-PLYP-D3(BJ) against ωB97M-V": {"on_each_member's_sign": {"agree": 5, "disagree": 0}, "on_each_pair's_order": {"agree": 8, "disagree": 0, "too_close_to_tell": 2}, "mean_difference": 0.07, "mean_absolute_difference_as_percent_of_the_mean_size": 2.1, "mean_absolute_difference_in_changes_between_members_as_percent_of_their_mean_size": 18.1}, "CCSD(T) against ωB97M-V": {"on_each_member's_sign": {"agree": 4, "disagree": 0}, "on_each_pair's_order": {"agree": 6, "disagree": 0}, "mean_difference": 0.145, "mean_absolute_difference_as_percent_of_the_mean_size": 1.6, "mean_absolute_difference_in_changes_between_members_as_percent_of_their_mean_size": 7.9}}}, {"quantity": "the threshold at 0 K of dissociative attachment, with the electron on what remains, in eV", "methods_and_checks": ["A threshold is the least energy that an electron has to bring for the parts at rest, with no barrier or resonance calculated, and a negative one means that the step gives out energy. Single points in PySCF, in a triple-zeta basis with diffuse functions (quadruple zeta for CCSD(T)), on ωB97X-D3(BJ) structures, with a shared spin–orbit shift and, unless the value is vertical, zero-point energy. A member may never have been made. Each ion has the lowest form that any start reached. Other isomers weren't searched for, and may lie lower. Thresholds of attachment aren't checked against measurements."], "members": [{"member": "e⁻ + Mo(NCMe) → Mo⁻ + MeCN", "note": "Mo(NCMe) has 1 further Mo–C contact at a bonding distance (2.03 Å).", "ωB97M-V": -0.04, "PBE0-D3(BJ)": 0.38, "r²SCAN-D4": 0.46, "B2GP-PLYP-D3(BJ)": 0.16, "CCSD(T)": -0.1}, {"member": "e⁻ + MoCl(NCMe) → MoCl⁻ + MeCN", "note": "The quartet of MoCl(NCMe) lies too close to its sextet to be sure of its spin. The quintet of MoCl⁻ lies too close to its septet to be sure of its spin.", "ωB97M-V": 0.2, "PBE0-D3(BJ)": 0.35, "r²SCAN-D4": 0.35, "B2GP-PLYP-D3(BJ)": 0.38, "CCSD(T)": 0.19}, {"member": "e⁻ + MoCl2(NCMe) → MoCl2⁻ + MeCN", "note": "MoCl2(NCMe) has 1 further Mo–C contact at a bonding distance (1.98 Å).", "ωB97M-V": -0.78, "PBE0-D3(BJ)": -0.58, "r²SCAN-D4": -0.42, "B2GP-PLYP-D3(BJ)": -0.5, "CCSD(T)": -0.72}, {"member": "e⁻ + MoCl3(NCMe) → MoCl3⁻ + MeCN", "note": "MoCl3(NCMe) has 1 further Mo–C contact at a bonding distance (1.99 Å). The methods disagree on the spin of MoCl3(NCMe): the quartet is lower in ωB97M-V, by up to 0.03 eV. The relaxed MoCl3(NCMe) is taken as the doublet in every method. CCSD(T) is unsure, since its triples move it by 0.75 eV for this value.", "ωB97M-V": -1.79, "PBE0-D3(BJ)": -1.41, "r²SCAN-D4": -1.13, "B2GP-PLYP-D3(BJ)": -1.31, "CCSD(T)": -1.58}, {"member": "e⁻ + MoCl4(NCMe) → MoCl4⁻ + MeCN", "ωB97M-V": -2.11, "PBE0-D3(BJ)": -1.87, "r²SCAN-D4": -1.71, "B2GP-PLYP-D3(BJ)": -1.79}], "agreement": {"margin": 0.05, "all methods": {"on_each_member's_sign": {"agree": 4, "disagree": 1}, "on_each_pair's_order": {"agree": 9, "disagree": 1}}, "PBE0-D3(BJ) against ωB97M-V": {"on_each_member's_sign": {"agree": 4, "disagree": 0, "too_close_to_tell": 1}, "on_each_pair's_order": {"agree": 9, "disagree": 0, "too_close_to_tell": 1}, "mean_difference": 0.278, "mean_absolute_difference_as_percent_of_the_mean_size": 28.3, "mean_absolute_difference_in_changes_between_members_as_percent_of_their_mean_size": 11.3}, "r²SCAN-D4 against ωB97M-V": {"on_each_member's_sign": {"agree": 4, "disagree": 0, "too_close_to_tell": 1}, "on_each_pair's_order": {"agree": 9, "disagree": 1}, "mean_difference": 0.414, "mean_absolute_difference_as_percent_of_the_mean_size": 42.1, "mean_absolute_difference_in_changes_between_members_as_percent_of_their_mean_size": 18.2}, "B2GP-PLYP-D3(BJ) against ωB97M-V": {"on_each_member's_sign": {"agree": 4, "disagree": 0, "too_close_to_tell": 1}, "on_each_pair's_order": {"agree": 10, "disagree": 0}, "mean_difference": 0.292, "mean_absolute_difference_as_percent_of_the_mean_size": 29.7, "mean_absolute_difference_in_changes_between_members_as_percent_of_their_mean_size": 11.3}, "CCSD(T) against ωB97M-V": {"on_each_member's_sign": {"agree": 3, "disagree": 0, "too_close_to_tell": 1}, "on_each_pair's_order": {"agree": 6, "disagree": 0}, "mean_difference": 0.05, "mean_absolute_difference_as_percent_of_the_mean_size": 12.1, "mean_absolute_difference_in_changes_between_members_as_percent_of_their_mean_size": 13.1}}}]}